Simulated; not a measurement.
{"formula": "Cu3Te4", "space_group": "C2/m", "property": "optical response and colour of a metal", "method": {"name": "r²SCAN+rVV10", "program": "dft", "known_error": "In our tests on 21 metals, its reflectance near 633 nm missed the measured one by 4 percentage points in the median, but by 19 to 28 in copper, TiN and AuAl₂, and in an earlier test by 38 in VN."}, "notes": ["The spectrum is that of independent particles, without local fields or spin–orbit coupling. The free electrons' damping isn't calculated, but taken as 0.1 eV. The transitions between bands are smeared by 0.1 eV, and their lifetimes, which would smooth peaks and dips, are left out.", "A reflectance is a flat surface's at normal incidence, and the colour is that of its mirror reflection in daylight. They and ε are means over polarisations. The film is free-standing and has that mean ε, and the sunlight is AM1.5G. The sphere is far smaller than the wavelength, and a value for a range is a mean over photon energy.", "r²SCAN+rVV10 puts the filled d bands of Cu too high, so any transitions from them begin too low, in a true metal by some tenths of an eV.", "The lowest plasmon is taken as the first energy at which ε₁ rises through zero with an ε₂ under 2, or under 5 if that zero is sharp. The strongest peak of energy loss can lie far higher. Over 8 eV ε₁ often grazes zero, so the plasmon can be many eV wide, and another zero could have counted. Its energy hasn't been tested against measurement."], "structure": {"cell": {"a": 7.397, "b": 4.052, "c": 11.54, "beta": 106.25}, "sites": [["Cu", "2a", 0, 0, 0], ["Cu", "4i", 0.2311, 0, 0.4333], ["Te", "4i", 0.3257, 0, 0.8817], ["Te", "4i", 0.4707, 0, 0.6504]], "relaxed_in": "r²SCAN+rVV10", "starting_structure": "a calculated one from the Alexandria database"}, "values": {"unscreened_plasma_energy_of_free_electrons_eV": 4.03, "least_unscreened_plasma_energy_over_polarisations_eV": 2.56, "polarisation_of_plasmon_and_onset": "in the direction in which the crystal conducts best", "lowest_plasmon_eV": 16.47, "interband_onset_eV": null, "reflectance_percent": {"450 nm": 45, "550 nm": 49, "633 nm": 56, "650 nm": 58}, "permittivity_at_633_nm": {"ε1": -6.3, "ε2": 12}, "interband_ε2": {"0.5 eV": 57, "0.75 eV": 42, "1 eV": 31, "1.25 eV": 23, "1.5 eV": 19, "2 eV": 11, "3 eV": 4.7, "5 eV": 11}, "plasmonic_quality_−ε1/ε2_at_633_nm": 0.54, "colour_CIELAB": {"L*": 76, "a*": 3, "b*": 7, "C*": 7}, "sunlight_absorbed_by_an_opaque_piece_percent": 42, "daylight_through_a_10_nm_film_percent": 40, "width_of_hyperbolic_range_eV": 0.0, "absorption_of_a_small_sphere_in_water_um2_per_um3": {"400 to 700 nm": 25, "700 to 1350 nm": 6.5}, "mean_interband_ε2_from_800_to_2500_nm": 32}, "ground_state": {"method": "r²SCAN+rVV10", "program": "dft", "energy_above_hull_meV_per_atom": 42, "magnetic_order": "none"}, "notes_on_the_results": {"notes": ["The free electrons' plasma energy is 4.03 eV (5.1 at 22° from c, 4.0 along b and 2.6 at 38° from a). The plasmon is given for light polarised in the direction in which the crystal conducts best. With the transitions between bands, the lowest plasmon lies at 16.47 eV, where that polarisation's ε₁ rises through zero and ε₂, with the free electrons' part, is 0.59.", "Up to 8 eV, the mean ε₂ of the transitions between bands has a local peak of 11 at 5.0 eV. For light polarised in the direction in which the crystal conducts best, the ε₂ of the transitions between bands is already over 1 at 0.3 eV, the lowest energy that is looked at, so no onset is given. A clear window, in which it stays under 1 just above the plasmon, is looked for only where the plasmon lies under 5 eV.", "At 633 nm, by axis, ε is −14 + 16i along c, −5.0 + 7.7i along b and 0.11 + 11i perpendicular to the bc plane. Depending on the polarisation, the reflectance runs from 44 to 69%, a contrast of 25 points.", "Between 0.5 and 5 eV, a small sphere of it in water absorbs with its most prominent peak at 3.29 eV, where its cross-section for each volume is 39 μm² per μm³ and ε is −3.9 + 4.7i for the polarisation that absorbs most. The sphere's plasmon needs ε₁ near −3.5 and a small ε₂.", "From 1.94 eV to 5.64 eV, ε₁ is negative for one polarisation and positive for another, and that is the widest of several such stretches. But to count as hyperbolic it has to be larger in size than ε₂ in both, and no such range is 0.05 eV wide. Within that stretch it comes nearest at 3.25 eV, where ε is −4.7 + 4.8i at 12° from c and 2.8 + 2.8i along b."]}, "run_times": {"this_property": ["r²SCAN+rVV10 single point with independent-particle optics (7 atoms, 405 k-points, 109 bands, k·p interpolation between the k-points): 44 s on 16 vCPUs (AMD EPYC)."]}}